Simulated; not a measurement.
{"material": "amorphous SiO₂/largely crystalline HfO₂ with an oxide layer of 50% Ge and 50% In", "family": "dipole layers between amorphous silica and largely crystalline hafnia", "design": {"dopant": "In", "codopant": "Ge", "share": 50}, "added_cations_1e14_per_cm2": {"Ge": 3.63, "In": 3.63}, "method": "Learned potentials made this structure. NEP89 quenched the two films, and PET-MAD relaxed them, and then, with every mass set to 25 u, melted the middle of the stack at 5000 K, held it at 3200 K for 4.5 ps, cooled it to 1400 K in 9 ps and then to 100 K, and relaxed it. r²SCAN at 500 eV (PAW, Γ point, dipole correction) then relaxed it for up to 12 steps, towards 0.12 eV/Å. Atoms tagged 0 stayed where the potentials put them, and those tagged 2 moved as one body. The undoped stacks' and crystalline oxides' values were calculated beforehand in the DFT code, with the same PAW files. A threshold shift is the vacuum step of a blank, which is the same stack with a layer of HfO₂, less this stack's.", "check_against_measurements": "This method missed its check: for six elements, differences between mean shifts were 0.32 V off, where 0.25 was allowed and predicting no change gives 0.44. That supports a large change's direction, and not its size. The other quantities are unchecked. No measured shift was compared for Ge. No measured shift was compared for In.", "limits": "There is no silicon channel, gate metal or fixed charge, and the layer was put at the interface by hand. The potentials have no explicit long-range electrostatics. PET-MAD's energies favour large dipoles more than r²SCAN's do, so it probably exaggerates differences between layers. The slab's free faces can set its gap. The melt's height is fixed by an assumed volume for each oxide, which the added thickness mostly repeats.", "note": "This is one small glass. Its step scatters from glass to glass by 0.6 to 1.2 V, depending on the layer, so only the mean of many is a prediction. A state's shares are as the DFT code divides it among the atoms, and another division would give other shares.", "zero_of_the_shifts": "The blank only adds HfO₂ to HfO₂, which should shift nothing, yet its vacuum step lies 0.26 ± 0.05 V from that of the stack with no layer, for an unknown cause. So the zero of these shifts is unsure by about that much, and those from the blank were mostly more negative than the measured ones. This layer's mean shift is negative from the blank and positive from the stack with no layer, so the calculation doesn't show which way it moves a threshold.", "threshold_shift_of_all_cells_V": {"mean": -0.031, "standard_error": 0.067, "cells": 126, "mean_from_the_stack_with_no_layer": 0.234}, "r2SCAN": {"vacuum_step_hafnia_less_silica_eV": -1.207, "slab_gap_eV": 3.458, "highest_filled_state_shares": {"O": 0.94, "Si": 0.0, "Hf": 0.03, "Ge": 0.02, "In": 0.01}, "lowest_empty_state_shares": {"O": 0.57, "Si": 0.01, "Hf": 0.13, "Ge": 0.04, "In": 0.25}, "threshold_shift_V": -0.438, "largest_force_left_eV_per_angstrom": 0.919, "dopants": {"Ge": {"effective_coordination_number": 4.26, "oxygen_bond_angstrom": 1.792, "share_of_its_oxygens_on_Si": 0.2, "share_of_its_oxygens_on_Hf": 0.6}, "In": {"effective_coordination_number": 4.82, "oxygen_bond_angstrom": 2.119, "share_of_its_oxygens_on_Si": 0.12, "share_of_its_oxygens_on_Hf": 0.81}}, "Si_O_Si_bridges": 44, "oxygens_on_one_Si": 8, "O_O_bonds": 0}, "structure_from_the_learned_potentials": {"cell_angstrom": [10.5, 10.5, 29.0], "elements": "O O O O O O Si Si Si O O O Si O Si Si Si Si O O O O O Si O O O Si O O Si O O O Si O O O Si O O Si O O O O O Si Si O Si O O O O O Si O O Si O Si O Si Si Si O O Si O O O O Hf Hf O Hf Hf O O Hf O O O Hf O O O O O O O Hf O Hf O O O O O Hf Hf O O O Hf Hf Hf O Hf O Hf O O O Hf O Hf O O O O O Hf O O O O O Hf O O Hf O Hf O O O Hf O O Hf Hf O O O O Ge O O In O O In O In O O In O Ge O O O Ge Ge", "tags": "1100110000001101000110000111010110110110110000010000101110000101010101111222211212222121212221212122212221121111211212122121111222121111111122121111111111111111111111", "positions_angstrom": [[7.232, 1.733, 15.033], [3.49, 5.069, 10.458], [2.245, 6.961, 5.944], [9.739, 0.756, 5.157], [0.245, 1.289, 10.775], [6.88, 10.06, 10.177], [4.377, 3.445, 6.725], [8.325, 4.834, 6.506], [2.793, 5.748, 6.872], [3.972, 4.904, 6.093], [1.731, 2.239, 8.795], [9.006, 8.667, 5.485], [4.261, 1.212, 11.94], [2.762, 0.906, 12.429], [6.05, 4.673, 8.733], [7.686, 0.141, 11.449], [5.438, 9.182, 6.561], [8.047, 7.608, 6.282], [8.058, 1.578, 6.928], [1.863, 3.161, 11.267], [3.83, 7.632, 10.536], [2.16, 9.079, 7.694], [0.265, 2.458, 6.734], [9.608, 6.411, 8.516], [4.755, 3.789, 8.285], [6.837, 3.911, 9.988], [2.462, 7.197, 12.727], [0.165, 10.23, 11.142], [3.973, 8.956, 5.886], [8.776, 4.193, 11.833], [6.451, 1.424, 6.806], [7.567, 1.781, 11.502], [2.871, 4.691, 12.98], [10.213, 9.863, 7.364], [9.896, 4.867, 10.894], [10.352, 3.731, 9.833], [1.187, 9.284, 5.287], [5.612, 6.112, 9.298], [3.22, 3.928, 11.561], [9.506, 5.06, 7.618], [9.28, 6.099, 10.048], [1.646, 5.806, 12.922], [5.422, 9.258, 8.204], [1.712, 4.614, 7.344], [3.032, 2.526, 6.611], [6.487, 8.022, 6.155], [5.645, 2.652, 6.093], [4.042, 6.34, 9.613], [9.346, 2.083, 6.068], [3.34, 6.514, 8.185], [2.411, 8.58, 6.158], [6.914, 4.845, 7.352], [5.174, 1.12, 13.289], [8.411, 7.38, 7.891], [0.748, 9.399, 9.872], [9.104, 9.961, 11.169], [0.923, 2.565, 10.145], [0.404, 7.352, 8.288], [8.251, 6.157, 5.568], [1.647, 2.975, 7.366], [6.047, 0.08, 6.002], [3.918, 7.646, 12.156], [5.942, 1.275, 8.338], [7.325, 3.431, 11.506], [10.173, 9.781, 5.743], [5.612, 10.498, 9.306], [8.738, 3.546, 5.584], [4.561, 0.465, 10.495], [0.667, 8.96, 8.308], [6.449, 3.895, 12.759], [4.63, 9.017, 12.583], [4.359, 2.806, 11.566], [5.046, 6.9, 15.625], [2.026, 4.46, 22.311], [9.023, 4.454, 22.317], [0.274, 0.319, 22.019], [0.279, 7.044, 23.412], [8.961, 5.533, 18.518], [5.484, 9.503, 20.169], [7.277, 5.569, 22.032], [8.846, 0.194, 18.407], [7.277, 0.32, 22.026], [5.528, 5.9, 23.843], [0.258, 3.04, 21.828], [3.775, 1.791, 23.412], [1.634, 9.75, 16.666], [2.024, 0.651, 23.829], [7.428, 4.121, 18.177], [5.523, 3.088, 23.796], [2.144, 6.927, 19.696], [2.034, 8.344, 23.775], [3.793, 8.293, 21.823], [0.27, 1.792, 23.411], [0.631, 5.788, 14.172], [3.784, 7.046, 23.411], [5.273, 1.809, 19.433], [9.03, 8.341, 23.789], [7.261, 9.854, 12.814], [2.03, 5.904, 23.835], [2.018, 3.09, 23.778], [5.53, 9.706, 22.307], [0.18, 8.165, 19.798], [9.026, 0.646, 23.837], [3.779, 0.32, 22.017], [5.534, 8.342, 23.786], [7.098, 8.024, 19.608], [6.265, 8.406, 13.603], [5.529, 4.455, 22.319], [5.257, 7.08, 19.254], [1.903, 5.602, 18.282], [2.183, 7.195, 16.828], [5.517, 0.309, 18.136], [5.521, 0.645, 23.834], [1.301, 1.747, 18.203], [7.591, 6.768, 14.033], [7.273, 1.792, 23.419], [8.931, 6.945, 19.983], [9.025, 9.705, 22.31], [9.016, 9.503, 20.19], [9.032, 5.898, 23.841], [3.783, 3.041, 21.83], [1.933, 9.404, 20.179], [3.781, 5.568, 22.027], [7.2, 2.875, 19.717], [7.166, 9.548, 18.206], [5.748, 4.268, 20.238], [0.111, 6.817, 18.07], [9.017, 3.089, 23.794], [7.271, 3.039, 21.834], [2.027, 9.71, 22.303], [0.243, 4.34, 18.195], [0.276, 5.566, 22.026], [3.712, 8.384, 19.72], [2.013, 4.078, 20.062], [0.291, 2.91, 19.596], [9.031, 4.202, 20.148], [7.29, 1.608, 17.896], [4.907, 1.138, 16.416], [7.637, 3.127, 16.355], [7.442, 6.754, 17.944], [0.273, 8.291, 21.826], [7.282, 7.046, 23.418], [9.341, 6.24, 14.861], [7.283, 8.29, 21.828], [0.648, 5.527, 11.672], [9.111, 1.715, 19.699], [1.409, 1.287, 14.972], [0.937, 0.894, 16.648], [2.813, 9.292, 14.401], [8.924, 4.753, 16.095], [3.964, 3.419, 19.635], [5.795, 9.541, 15.185], [4.106, 9.334, 17.931], [5.855, 5.29, 14.09], [9.945, 7.9, 15.662], [5.566, 5.856, 17.415], [5.145, 6.695, 12.753], [10.25, 9.22, 18.105], [3.744, 8.54, 16.002], [0.688, 9.889, 12.648], [1.925, 0.077, 13.72], [6.108, 4.306, 15.906], [3.742, 4.808, 17.988], [9.681, 1.061, 16.759], [0.669, 8.239, 16.845], [5.758, 0.816, 14.891]]}, "structure_after_r2SCAN": {"cell_angstrom": [10.5, 10.5, 29.0], "elements": "O O O O O O Si Si Si O O O Si O Si Si Si Si O O O O O Si O O O Si O O Si O O O Si O O O Si O O Si O O O O O Si Si O Si O O O O O Si O O Si O Si O Si Si Si O O Si O O O O Hf Hf O Hf Hf O O Hf O O O Hf O O O O O O O Hf O Hf O O O O O Hf Hf O O O Hf Hf Hf O Hf O Hf O O O Hf O Hf O O O O O Hf O O O O O Hf O O Hf O Hf O O O Hf O O Hf Hf O O O O Ge O O In O O In O In O O In O Ge O O O Ge Ge", "tags": "1100110000001101000110000111010110110110110000010000101110000101010101111222211212222121212221212122212221121111211212122121111222121111111122121111111111111111111111", "positions_angstrom": [[6.777, 1.51, 14.506], [3.27, 5.071, 10.352], [2.245, 6.961, 5.944], [9.739, 0.756, 5.157], [0.15, 1.259, 10.707], [6.759, 10.118, 10.194], [4.377, 3.445, 6.725], [8.325, 4.834, 6.506], [2.793, 5.748, 6.872], [3.972, 4.904, 6.093], [1.731, 2.239, 8.795], [9.006, 8.667, 5.485], [4.01, 1.146, 11.58], [2.521, 0.896, 12.082], [6.05, 4.673, 8.733], [7.641, 0.109, 11.434], [5.438, 9.182, 6.561], [8.047, 7.608, 6.282], [8.058, 1.578, 6.928], [1.672, 3.247, 11.288], [3.59, 7.614, 10.525], [2.16, 9.079, 7.694], [0.265, 2.458, 6.734], [9.608, 6.411, 8.516], [4.755, 3.789, 8.285], [6.943, 3.896, 9.895], [2.441, 7.09, 12.933], [0.112, 10.192, 11.082], [3.973, 8.956, 5.886], [8.695, 4.288, 11.924], [6.451, 1.424, 6.806], [7.704, 1.756, 11.424], [2.97, 4.59, 12.9], [10.213, 9.863, 7.364], [9.871, 4.866, 10.949], [10.258, 3.726, 9.878], [1.187, 9.284, 5.287], [5.543, 6.058, 9.381], [3.121, 3.889, 11.418], [9.506, 5.06, 7.618], [9.386, 6.136, 10.084], [1.708, 5.626, 13.172], [5.422, 9.258, 8.204], [1.712, 4.614, 7.344], [3.032, 2.526, 6.611], [6.487, 8.022, 6.155], [5.645, 2.652, 6.093], [3.964, 6.333, 9.627], [9.346, 2.083, 6.068], [3.34, 6.514, 8.185], [2.411, 8.58, 6.158], [6.914, 4.845, 7.352], [5.036, 0.961, 12.779], [8.411, 7.38, 7.891], [0.736, 9.38, 9.847], [9.052, 9.916, 11.126], [0.849, 2.541, 10.123], [0.404, 7.352, 8.288], [8.251, 6.157, 5.568], [1.647, 2.975, 7.366], [6.047, 0.08, 6.002], [3.818, 7.493, 12.114], [5.942, 1.275, 8.338], [7.308, 3.355, 11.412], [10.173, 9.781, 5.743], [5.544, 10.494, 9.244], [8.738, 3.546, 5.584], [4.287, 0.311, 10.204], [0.667, 8.96, 8.308], [6.297, 3.686, 12.557], [4.432, 8.83, 12.744], [4.18, 2.725, 11.165], [4.948, 6.839, 15.144], [1.81, 4.371, 21.566], [8.808, 4.364, 21.572], [0.059, 0.229, 21.275], [0.064, 6.954, 22.668], [8.777, 5.492, 17.829], [5.26, 9.396, 19.453], [7.062, 5.48, 21.288], [8.638, 0.158, 17.754], [7.062, 0.23, 21.281], [5.313, 5.81, 23.099], [0.043, 2.951, 21.084], [3.56, 1.701, 22.667], [0.662, 9.926, 15.155], [1.809, 0.561, 23.084], [7.429, 3.942, 17.476], [5.307, 2.999, 23.052], [1.892, 6.818, 18.758], [1.819, 8.254, 23.031], [3.578, 8.203, 21.079], [0.055, 1.702, 22.666], [0.903, 5.346, 14.527], [3.569, 6.956, 22.667], [5.015, 1.72, 18.832], [8.814, 8.251, 23.044], [7.168, 9.726, 12.716], [1.815, 5.814, 23.09], [1.802, 3.001, 23.034], [5.314, 9.616, 21.563], [0.023, 8.122, 18.973], [8.81, 0.556, 23.092], [3.563, 0.23, 21.273], [5.319, 8.252, 23.042], [6.904, 7.918, 18.915], [6.247, 8.24, 13.492], [5.313, 4.365, 21.575], [5.052, 6.958, 18.624], [1.604, 5.628, 17.216], [1.883, 7.482, 16.021], [5.281, 0.192, 17.563], [5.305, 0.556, 23.09], [0.794, 1.562, 17.507], [7.435, 6.534, 13.588], [7.058, 1.702, 22.674], [8.782, 6.892, 19.271], [8.81, 9.615, 21.565], [8.886, 9.438, 19.442], [8.817, 5.809, 23.096], [3.568, 2.952, 21.086], [1.729, 9.291, 19.46], [3.566, 5.478, 21.282], [6.954, 2.778, 19.003], [7.018, 9.44, 17.58], [5.513, 4.228, 19.432], [-0.211, 6.839, 17.186], [8.801, 2.999, 23.05], [7.056, 2.949, 21.089], [1.812, 9.62, 21.559], [0.025, 4.32, 17.434], [0.06, 5.477, 21.282], [3.489, 8.232, 18.999], [1.761, 3.947, 19.341], [0.028, 2.904, 18.895], [8.871, 4.165, 19.459], [7.017, 1.44, 17.338], [4.586, 1.242, 16.037], [7.485, 2.829, 15.7], [7.198, 6.615, 17.307], [0.058, 8.202, 21.082], [7.066, 6.956, 22.674], [9.277, 5.787, 13.948], [7.068, 8.2, 21.084], [0.386, 5.508, 12.111], [8.846, 1.659, 19.055], [1.125, 1.715, 14.408], [0.415, 1.077, 15.846], [3.134, 10.283, 14.576], [8.697, 4.438, 15.154], [3.697, 3.354, 18.878], [5.701, 9.471, 15.014], [3.824, 9.249, 17.301], [5.678, 5.159, 13.767], [9.676, 7.563, 14.711], [5.348, 5.643, 16.892], [5.081, 6.5, 12.342], [10.146, 9.275, 17.271], [3.67, 8.46, 15.351], [0.721, 9.742, 12.521], [1.758, 0.235, 13.557], [5.823, 4.119, 15.502], [3.422, 4.749, 17.233], [9.177, 1.332, 16.019], [0.263, 8.273, 15.853], [5.224, 0.661, 14.481]]}, "run_times": ["melt and quench of 2 cells with the learned potential PET-MAD, 64 runs (166 atoms): 2,093 to 8,731 s each on 4 vCPUs (AMD EPYC, Intel Xeon).", "r²SCAN relaxation, 128 runs (166 atoms): 123 to 1,197 s each on 16 vCPUs (AMD EPYC, Intel Xeon).", "HSE06 single point, 4 runs (166 atoms): 577 to 977 s each on 16 vCPUs (AMD EPYC, Intel Xeon)."]}